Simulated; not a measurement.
{"formula": "HfSnS3", "space_group": "P2_1/m", "property": "Mössbauer parameters", "of": {"nucleus": "119Sn"}, "method": {"name": "r²SCAN+rVV10", "program": "dft", "known_error": "In our tests its isomer shifts missed 27 measured ones by 0.12 mm/s on average, and its splittings were typically a quarter off, and too large for tin(II)."}, "notes": ["The parameters are for atoms at rest. Velocities are for the γ ray of 23.87 keV. The splitting has the sign of eQVzz, for the excited level's tabulated quadrupole moment Q of −132 mb (Stone, IAEA, INDC(NDS)-0833, 2021).", "The isomer shift is against CaSnO₃ or SnO₂, from the density at the nucleus by a straight line that is fitted to the measured shifts of 27 sites. How well it ranks similar crystals hasn't been tested.", "Spin–orbit coupling is left out, which can move the gradients at and beside Hf and Sn. In our tests it moved some heavy elements' by next to nothing, and Bi's in Bi₂Se₃ by over half.", "Where the asymmetry is near 1, the signs and Vzz's axis say little."], "caution": "The crystal's structure or ground state is in some doubt; see the notes after the results.", "values": {"sites": {"Sn": {"isomer_shift_mm_per_s": 3.52, "quadrupole_splitting_mm_per_s": -1.23, "Vzz_1e21_V_per_m2": 13.4, "asymmetry": 0.82, "Vzz_axis": "towards a neighbouring S"}}}, "structure": {"cell": {"a": 7.239, "b": 3.683, "c": 8.962, "beta": 93.09}, "sites": [["Hf", "2e", 0.0635, 0.25, 0.1899], ["Sn", "2e", 0.4599, 0.25, 0.7999], ["S", "2e", 0.0878, 0.25, 0.6747], ["S", "2e", 0.3679, 0.25, 0.3433], ["S", "2e", 0.801, 0.25, 0.9792]], "relaxed_in": "r²SCAN+rVV10", "starting_structure": "a calculated one from the Alexandria database"}, "ground_state": {"method": "r²SCAN+rVV10", "program": "dft", "energy_above_hull_meV_per_atom": 92, "magnetic_order": "none"}, "notes_on_the_results": {"notes": ["By Löwdin's projections, Sn's valence shell holds 1.83 s and 1.67 p electrons, of which the p orbital along the axis of Vzz holds 0.50 electrons, and the two across it 0.59 each on average. These counts move charge from anions to cations, so they compare only between sites with like neighbours, and to about 0.03 electron. In our tests an imbalance of under 0.2 electron followed the gradient poorly. In a few test crystals an s electron was worth about +3.6 mm/s of shift, and a p electron −0.4.", "The remaining notes are on the crystal's structure and ground state.", "The crystal lies 92 meV per atom above another structure of this formula, a measured one (COD 2020347) in space group Pnma.", "At its size, the gap in r²SCAN+rVV10 is typically 20 to 40% too narrow, by our tests, and can be under half the real one."]}, "run_times": {"this_property": ["r²SCAN+rVV10 single point with electric field gradients (10 atoms, 150 k-points): 23 s on 4 vCPUs (AMD EPYC).", "r²SCAN+rVV10 single point (10 atoms, 150 k-points): 31 s on 4 vCPUs (AMD EPYC).", "Together these used 3.6 vCPU-minutes."]}}